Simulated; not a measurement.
{"material": "amorphous SiO₂/largely crystalline HfO₂ with an oxide layer of 50% Lu and 50% Yb", "family": "dipole layers between amorphous silica and largely crystalline hafnia", "design": {"dopant": "Lu", "codopant": "Yb", "share": 50}, "added_cations_1e14_per_cm2": {"Lu": 3.63, "Yb": 3.63}, "method": "Learned potentials made this structure. NEP89 quenched the two films, and PET-MAD relaxed them, and then, with every mass set to 25 u, melted the middle of the stack at 5000 K, held it at 3200 K for 4.5 ps, cooled it to 1400 K in 9 ps and then to 100 K, and relaxed it. r²SCAN in VASP at 420 eV (PAW, Γ point, dipole correction) then relaxed it for up to 12 steps, towards 0.12 eV/Å. Atoms tagged 0 stayed where the potentials put them, and those tagged 2 moved as one body. A threshold shift is the vacuum step of a blank, which is the same stack with a layer of HfO₂, less this stack's. The learned potential is poor for open 4f shells, so it melted Lu in place of Yb, and only the DFT relaxation tells the two apart. There Yb is trivalent, with its 4f electrons held in the core, so their levels are left out of the gap. Our DFT code has no PAW file of Eu, Gd or Yb with 4f in the core, so VASP calculated these cells. The undoped ones are our DFT code's.", "check_against_measurements": "This method missed its check: for six elements, differences between mean shifts were 0.32 V off, where 0.25 was allowed and predicting no change gives 0.44. That supports a large change's direction, and not its size. The other quantities are unchecked. No measured shift was compared for Lu. No measured shift was compared for Yb.", "limits": "There is no silicon channel, gate metal or fixed charge, and the layer was put at the interface by hand. The potentials have no explicit long-range electrostatics. PET-MAD's energies favour large dipoles more than r²SCAN's do, so it probably exaggerates differences between layers. The slab's free faces can set its gap. The melt's height is fixed by an assumed volume for each oxide, which the added thickness mostly repeats.", "note": "This is one small glass. Its step scatters from glass to glass by 0.6 to 1.2 V, depending on the layer, so only the mean of many is a prediction. A state's shares are of its weight inside VASP's PAW spheres, and another division would give other shares.", "zero_of_the_shifts": "The blank only adds HfO₂ to HfO₂, which should shift nothing, yet its vacuum step lies 0.26 ± 0.05 V from that of the stack with no layer, for an unknown cause. So the zero of these shifts is unsure by about that much, and those from the blank were mostly more negative than the measured ones.", "threshold_shift_of_all_cells_V": {"mean": -0.288, "standard_error": 0.083, "cells": 128, "mean_from_the_stack_with_no_layer": -0.023}, "r2SCAN": {"vacuum_step_hafnia_less_silica_eV": -0.553, "slab_gap_eV": 4.554, "highest_filled_state_shares": {"Si": 0.0, "O": 0.95, "Hf": 0.05, "Yb": 0.0, "Lu": 0.0}, "lowest_empty_state_shares": {"Si": 0.11, "O": 0.31, "Hf": 0.48, "Yb": 0.06, "Lu": 0.04}, "threshold_shift_V": -0.694, "largest_force_left_eV_per_angstrom": 0.205, "dopants": {"Lu": {"effective_coordination_number": 4.87, "oxygen_bond_angstrom": 2.177, "share_of_its_oxygens_on_Si": 0.47, "share_of_its_oxygens_on_Hf": 0.47}, "Yb": {"effective_coordination_number": 5.54, "oxygen_bond_angstrom": 2.227, "share_of_its_oxygens_on_Si": 0.75, "share_of_its_oxygens_on_Hf": 0.4}}, "Si_O_Si_bridges": 39, "oxygens_on_one_Si": 18, "O_O_bonds": 0}, "structure_from_the_learned_potentials": {"cell_angstrom": [10.5, 10.5, 29.0], "elements": "Si O O O O O O Si O Si O O Si O Si Si O O O O O O O Si O Si Si Si O Si O O Si O Si O O O Si Si O O O O O O Si Si O O O O O O Si Si O O O O O Si Si O O O O Si O Si O Si Hf O O Hf O O Hf Hf Hf O O Hf O O Hf O O O O O O Hf Hf O O Hf O O O O O O O O Hf O O Hf O O Hf Hf O O Hf O O O O O O Hf O Hf O O O Hf O O O Hf Hf Hf Hf O O O O O Hf Hf O O O Yb Lu Lu O Lu O O Lu O O Yb O O Yb Yb O O", "tags": "11101010101011101001100101010110001111101001011000011100110100110100000121111222111222112121221211121112111222122122121122212111121221212121222211111111111111111111", "positions_angstrom": [[8.266, 4.288, 11.98], [0.57, 10.032, 11.664], [9.919, 1.069, 13.752], [4.388, 4.452, 6.207], [1.234, 7.238, 11.362], [7.135, 4.186, 6.14], [4.687, 4.035, 13.934], [8.097, 5.47, 6.516], [4.866, 2.681, 17.5], [2.338, 1.19, 5.952], [6.212, 1.441, 9.934], [5.652, 2.505, 7.584], [5.398, 7.404, 9.791], [6.746, 6.54, 10.076], [9.478, 1.82, 15.133], [0.326, 8.301, 8.576], [9.745, 8.009, 12.699], [5.387, 7.601, 8.185], [7.51, 8.94, 7.118], [4.5, 0.452, 11.567], [1.082, 9.28, 14.914], [2.685, 3.723, 7.919], [7.8, 0.941, 7.709], [8.162, 6.115, 14.466], [9.202, 10.196, 5.563], [4.73, 1.714, 10.6], [0.176, 9.542, 5.894], [4.634, 9.395, 11.912], [9.549, 5.746, 5.815], [5.597, 3.101, 12.976], [7.902, 4.317, 10.403], [5.148, 8.707, 5.923], [6.307, 1.23, 8.356], [0.181, 9.492, 7.508], [2.555, 7.813, 10.519], [7.131, 3.429, 12.686], [7.306, 10.187, 14.274], [5.602, 8.652, 10.847], [7.315, 5.252, 9.243], [5.132, 10.328, 6.179], [8.284, 5.729, 12.786], [1.743, 5.409, 5.979], [5.978, 4.854, 8.421], [7.214, 5.079, 15.193], [0.517, 6.892, 7.786], [3.641, 1.873, 9.466], [0.935, 8.308, 16.218], [0.481, 6.482, 6.212], [0.49, 7.967, 5.426], [2.345, 2.781, 5.494], [3.814, 0.568, 5.634], [5.621, 1.678, 13.734], [1.858, 8.48, 9.233], [1.125, 2.37, 9.788], [2.765, 4.144, 6.349], [6.256, 7.944, 6.854], [9.808, 3.801, 12.093], [3.098, 8.882, 11.624], [8.501, 5.274, 8.091], [4.808, 3.009, 11.562], [6.557, 0.323, 5.516], [7.849, 10.387, 6.447], [6.707, 1.094, 14.798], [9.861, 8.35, 9.891], [1.267, 0.123, 5.322], [3.855, 6.896, 10.155], [5.297, 0.058, 7.805], [2.272, 2.344, 8.665], [1.971, 1.234, 7.535], [5.749, 4.013, 7.03], [7.004, 6.656, 6.236], [0.022, 8.552, 11.409], [10.096, 2.167, 23.243], [4.814, 3.911, 19.777], [7.318, 3.93, 20.02], [0.791, 5.669, 19.532], [1.684, 8.702, 17.638], [3.698, 3.916, 23.67], [2.256, 7.414, 22.148], [4.847, 5.664, 23.236], [3.364, 3.918, 18.285], [7.154, 9.225, 17.793], [9.83, 8.197, 16.401], [10.094, 5.666, 23.251], [6.096, 5.665, 21.651], [6.138, 0.414, 23.617], [0.967, 2.172, 19.546], [2.204, 5.694, 18.073], [8.947, 7.417, 23.678], [7.503, 5.598, 18.115], [8.95, 0.423, 23.678], [9.847, 1.961, 18.447], [8.948, 3.915, 23.673], [4.845, 9.162, 23.241], [8.459, 0.479, 18.037], [0.846, 9.159, 21.666], [7.41, 2.299, 18.026], [8.728, 3.868, 18.494], [4.73, 5.476, 17.831], [0.889, 3.918, 23.616], [7.201, 7.483, 19.984], [10.406, 3.06, 15.619], [2.106, 3.888, 19.976], [3.374, 9.163, 21.854], [1.715, 6.917, 15.882], [10.098, 7.258, 19.515], [0.887, 4.985, 15.968], [8.625, 2.167, 21.854], [0.89, 0.416, 23.616], [7.511, 7.416, 22.144], [10.157, 5.16, 17.635], [3.698, 7.414, 23.668], [10.097, 9.166, 23.253], [6.002, 5.712, 19.475], [8.624, 9.168, 21.867], [3.37, 5.665, 21.852], [3.97, 0.839, 17.093], [0.853, 2.165, 21.66], [2.064, 7.387, 20.08], [7.29, 0.451, 19.951], [0.844, 5.669, 21.664], [3.377, 2.163, 21.859], [6.139, 3.921, 23.616], [5.949, 2.229, 19.426], [3.699, 0.412, 23.672], [5.983, 9.236, 19.482], [2.411, 2.055, 18.102], [9.315, 0.507, 16.172], [10.096, 3.996, 19.915], [7.512, 0.417, 22.15], [1.692, 0.329, 20.021], [8.623, 5.667, 21.863], [6.138, 7.411, 23.612], [3.565, 7.319, 17.429], [7.509, 3.918, 22.144], [0.879, 8.976, 19.564], [4.845, 2.164, 23.248], [4.145, 9.261, 16.875], [6.099, 2.171, 21.666], [4.794, 7.63, 19.069], [0.888, 7.417, 23.626], [6.099, 9.16, 21.659], [2.26, 3.914, 22.143], [2.262, 0.413, 22.145], [1.494, 4.727, 13.955], [4.712, 6.97, 15.787], [7.857, 2.214, 15.056], [5.783, 8.85, 15.366], [2.762, 3.048, 14.309], [0.393, 1.754, 11.686], [5.817, 0.587, 16.064], [8.593, 7.526, 18.12], [2.792, 4.107, 16.195], [7.671, 7.638, 14.743], [2.458, 10.327, 13.687], [3.043, 1.092, 15.31], [4.631, 9.276, 13.523], [9.265, 9.33, 14.482], [4.863, 0.452, 19.047], [2.099, 1.711, 12.8], [5.289, 4.938, 15.829], [0.138, 5.772, 12.83], [9.646, 9.673, 18.877], [9.771, 5.904, 14.793]]}, "structure_after_r2SCAN": {"cell_angstrom": [10.5, 10.5, 29.0], "elements": "Si O O O O O O Si O Si O O Si O Si Si O O O O O O O Si O Si Si Si O Si O O Si O Si O O O Si Si O O O O O O Si Si O O O O O O Si Si O O O O O Si Si O O O O Si O Si O Si Hf O O Hf O O Hf Hf Hf O O Hf O O Hf O O O O O O Hf Hf O O Hf O O O O O O O O Hf O O Hf O O Hf Hf O O Hf O O O O O O Hf O Hf O O O Hf O O O Hf Hf Hf Hf O O O O O Hf Hf O O O Yb Lu Lu O Lu O O Lu O O Yb O O Yb Yb O O", "tags": "11101010101011101001100101010110001111101001011000011100110100110100000121111222111222112121221211121112111222122122121122212111121221212121222211111111111111111111", "positions_angstrom": [[8.334, 4.186, 11.889], [0.621, 9.969, 11.66], [9.968, 1.115, 13.676], [4.388, 4.452, 6.207], [1.283, 7.193, 11.279], [7.135, 4.186, 6.14], [4.859, 3.996, 13.971], [8.097, 5.47, 6.516], [4.893, 2.563, 17.307], [2.338, 1.19, 5.952], [6.212, 1.436, 9.934], [5.652, 2.505, 7.584], [5.427, 7.376, 9.784], [6.779, 6.518, 10.063], [9.443, 1.759, 15.081], [0.326, 8.301, 8.576], [9.801, 7.899, 12.648], [5.387, 7.601, 8.185], [7.51, 8.94, 7.118], [4.489, 0.415, 11.528], [1.132, 9.212, 14.782], [2.685, 3.723, 7.919], [7.8, 0.941, 7.709], [8.279, 6.031, 14.309], [9.202, 10.196, 5.563], [4.723, 1.708, 10.607], [0.176, 9.542, 5.894], [4.671, 9.362, 11.883], [9.549, 5.746, 5.815], [5.69, 3.057, 12.954], [7.904, 4.232, 10.334], [5.148, 8.707, 5.923], [6.307, 1.23, 8.356], [0.181, 9.492, 7.508], [2.596, 7.786, 10.456], [7.223, 3.297, 12.59], [7.333, 10.073, 14.121], [5.643, 8.639, 10.807], [7.324, 5.226, 9.237], [5.132, 10.328, 6.179], [8.375, 5.647, 12.637], [1.743, 5.409, 5.979], [5.978, 4.854, 8.421], [7.374, 4.949, 14.997], [0.517, 6.892, 7.786], [3.65, 1.89, 9.456], [0.993, 8.173, 16.035], [0.481, 6.482, 6.212], [0.49, 7.967, 5.426], [2.345, 2.781, 5.494], [3.814, 0.568, 5.634], [5.633, 1.594, 13.63], [1.884, 8.478, 9.185], [1.125, 2.358, 9.777], [2.765, 4.144, 6.349], [6.256, 7.944, 6.854], [9.874, 3.704, 11.975], [3.138, 8.847, 11.556], [8.501, 5.274, 8.091], [4.809, 3.002, 11.58], [6.557, 0.323, 5.516], [7.849, 10.387, 6.447], [6.706, 0.955, 14.676], [9.871, 8.336, 9.883], [1.267, 0.123, 5.322], [3.889, 6.847, 10.123], [5.297, 0.058, 7.805], [2.272, 2.344, 8.665], [1.971, 1.234, 7.535], [5.749, 4.013, 7.03], [7.004, 6.656, 6.236], [0.072, 8.492, 11.391], [10.119, 1.982, 23.006], [4.842, 3.723, 19.588], [7.379, 3.763, 19.778], [0.75, 5.515, 19.33], [1.731, 8.534, 17.463], [3.721, 3.731, 23.433], [2.278, 7.23, 21.911], [4.869, 5.479, 22.999], [3.341, 3.739, 18.107], [7.177, 8.995, 17.547], [9.889, 8.058, 16.234], [10.117, 5.481, 23.015], [6.119, 5.48, 21.414], [6.161, 0.229, 23.381], [0.992, 1.979, 19.348], [2.069, 5.464, 17.809], [8.969, 7.232, 23.442], [7.317, 5.364, 17.799], [8.972, 0.238, 23.441], [9.832, 1.742, 18.337], [8.97, 3.73, 23.437], [4.868, 8.977, 23.005], [8.487, 0.28, 17.901], [0.868, 8.975, 21.43], [7.432, 2.112, 17.809], [8.75, 3.669, 18.235], [4.596, 5.347, 17.754], [0.912, 3.733, 23.38], [7.239, 7.269, 19.736], [10.224, 3.03, 15.734], [2.117, 3.718, 19.772], [3.396, 8.978, 21.617], [1.783, 6.793, 15.664], [10.096, 7.113, 19.351], [0.913, 4.876, 15.889], [8.648, 1.982, 21.618], [0.912, 0.231, 23.38], [7.534, 7.232, 21.908], [9.999, 5.198, 17.467], [3.721, 7.229, 23.432], [10.12, 8.981, 23.017], [5.97, 5.551, 19.294], [8.647, 8.984, 21.63], [3.393, 5.48, 21.616], [4.008, 0.699, 16.935], [0.875, 1.98, 21.424], [2.089, 7.19, 19.826], [7.333, 0.246, 19.733], [0.867, 5.484, 21.428], [3.4, 1.978, 21.623], [6.162, 3.736, 23.38], [5.988, 2.083, 19.221], [3.721, 0.228, 23.436], [6.021, 9.056, 19.251], [2.458, 1.848, 17.944], [9.317, 0.384, 16.024], [10.14, 3.808, 19.624], [7.535, 0.232, 21.913], [1.711, 0.141, 19.812], [8.646, 5.483, 21.627], [6.161, 7.226, 23.376], [3.592, 7.187, 17.286], [7.532, 3.733, 21.908], [0.89, 8.796, 19.367], [4.868, 1.98, 23.012], [4.192, 9.107, 16.785], [6.122, 1.986, 21.429], [4.817, 7.472, 18.925], [0.911, 7.232, 23.389], [6.122, 8.976, 21.423], [2.283, 3.729, 21.907], [2.284, 0.228, 21.909], [1.516, 4.516, 13.878], [4.888, 6.814, 15.771], [7.82, 2.099, 14.952], [5.876, 8.702, 15.322], [2.925, 2.98, 14.204], [0.411, 1.687, 11.68], [5.837, 0.426, 15.938], [8.642, 7.255, 17.892], [2.735, 3.88, 16.078], [7.75, 7.532, 14.616], [2.481, 10.293, 13.586], [3.115, 1.001, 15.17], [4.664, 9.204, 13.482], [9.303, 9.233, 14.393], [4.935, 0.304, 18.856], [2.138, 1.674, 12.721], [5.576, 4.795, 15.904], [0.262, 5.634, 12.72], [9.688, 9.474, 18.658], [9.877, 5.82, 14.64]]}, "run_times": ["melt and quench of 2 cells with the learned potential PET-MAD, 64 runs (164 atoms): 2,031 to 5,452 s each on 4 vCPUs (AMD EPYC, Intel Xeon).", "r²SCAN relaxation in VASP, 128 runs (164 atoms): 2,058 to 8,592 s each on 16 vCPUs (AMD EPYC, Intel Xeon).", "HSE06 single point in VASP, 4 runs (164 atoms): 1,301 to 2,022 s each on 16 vCPUs (AMD EPYC, Intel Xeon)."]}